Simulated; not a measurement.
{"formula": "Cs3Ce2AgSe6", "space_group": "C2/m", "property": "Bader charges", "method": {"name": "r²SCAN+rVV10, with Bader's analysis of the density", "program": "our DFT code", "known_error": "In our tests on over 100 crystals, our DFT code's and VASP's mean charges of an element differed by 0.01 e in the median, and by about 0.3 e at most, in perchlorates, where our DFT code's match a calculation with all the electrons."}, "notes": ["A Bader charge is not an oxidation state: in a salt it's usually smaller, and in an alloy it also counts how the atoms share the space.", "Our own script averages the atoms' charges, and gives any maximum of the density on a bond between two like atoms of a non-metal or metalloid to those atoms.", "The remaining notes are on the crystal's structure and ground state.", "r²SCAN leaves the 4f electron of trivalent Ce at the Fermi level, which can make an insulator a metal. A partly filled 4f shell has several states in r²SCAN, and a calculation can end in one that is up to 0.1 eV per atom above the lowest.", "r²SCAN+rVV10 puts Cu's and Ag's filled d levels too high, so such a compound's gap is typically 0.6 to 1.1 eV too narrow, and can close."], "caution": "The crystal's structure or ground state is in some doubt; see the notes after the results.", "values": {"mean_charges_e": {"Cs": 0.77, "Ag": 0.44, "Ce": 1.87, "Se": -1.08}, "mean_basin_volumes_Å3": {"Cs": 37.1, "Ag": 22.1, "Ce": 19.7, "Se": 36.1}}, "structure": {"cell": {"a": 7.346, "b": 12.81, "c": 8.616, "beta": 106.19}, "sites": [["Cs", "2a", 0, 0, 0], ["Cs", "4g", 0, 0.3431, 0], ["Ag", "2d", 0, 0.5, 0.5], ["Ce", "4h", 0, 0.1672, 0.5], ["Se", "4i", 0.2183, 0, 0.6819], ["Se", "8j", 0.2373, 0.3251, 0.6906]], "relaxed_in": "r²SCAN+rVV10", "starting_structure": "a calculated one from the Alexandria database"}, "ground_state": {"method": "r²SCAN+rVV10", "program": "our DFT code", "energy_above_hull_meV_per_atom": 77, "magnetic_order": "none"}, "notes_on_the_results": {"notes": ["The remaining notes are on the crystal's structure and ground state.", "Its Ce comes out tetravalent, with no moment, which is doubtful in a compound without N, O, F or Cl: in our tests Ce was trivalent in all 30 such compounds that had a gap and a measured structure, though most of their formulas ask for that. So the real crystal, if it exists, may have moments on Ce, and then a narrower gap or none, whatever the method's usual error."]}, "run_times": {"this_property": ["Our DFT code, r²SCAN+rVV10 single point with Bader charges (12 atoms, 100 k-points): 28 s on 16 vCPUs (AMD EPYC)."]}}